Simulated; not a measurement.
{"formula": "Li2Ti2CoIrSi2", "space_group": "P-4m2", "property": "effective masses", "method": {"name": "r²SCAN without spin–orbit coupling or phonons, as the bare bands' conductivity masses, averaged over each edge's carriers at 300 K", "program": "The DFT code and BoltzTraP2 26.3.1", "known_error": "We have no test on the edges of a gap that may lie between d levels, whose masses depend strongly on the functional."}, "notes": ["A carrier's mass is the harmonic mean over directions.", "The distance to the next band is the least at one k-point, among the states within 0.1 eV of the edge.", "Spin–orbit coupling on its heavy atoms can change the masses markedly.", "Coordinates of k are in the reciprocal axes of the conventional cell.", "The remaining notes are on the crystal's structure and ground state.", "r²SCAN puts the magnetic metals Cr, Fe and Co too low in energy beside many of their compounds, so one that has been made can seem unstable, most of all where that element is among its competing phases.", "In an intermetallic compound, boride, carbide or silicide of a transition metal, the gap in r²SCAN can be too wide as well as too narrow."], "caution": "Some of these results are doubtful; see the notes after them.", "structure": {"cell": {"a": 4.116, "c": 5.864}, "sites": [["Li", "1a", 0, 0, 0], ["Li", "1c", 0.5, 0.5, 0.5], ["Ti", "2g", 0, 0.5, 0.2355], ["Co", "1b", 0.5, 0.5, 0], ["Ir", "1d", 0, 0, 0.5], ["Si", "2g", 0, 0.5, 0.7574]], "relaxed_in": "r²SCAN", "starting_structure": "a calculated one from the Open Quantum Materials Database"}, "values": {"electron_mass_mₑ": 1.8, "electron_masses_by_direction_mₑ": {"in the ab plane": 2.1, "along c": 1.3}, "electron_density_of_states_mass_mₑ": 3.1, "effective_density_of_conduction_states_at_300_K_per_cm3": 1.4e+20, "conduction_bottom_at": "M", "distance_to_the_next_conduction_band_eV": 0.0, "hole_mass_mₑ": 1.8, "hole_masses_by_direction_mₑ": {"in the ab plane": 1.4, "along c": 4.5}, "hole_density_of_states_mass_mₑ": 3.3, "effective_density_of_valence_states_at_300_K_per_cm3": 1.5e+20, "valence_top_at": "R", "distance_to_the_next_valence_band_eV": 0.07}, "ground_state": {"method": "r²SCAN", "program": "dft", "energy_above_hull_meV_per_atom": 10, "magnetic_order": "none"}, "notes_on_the_results": {"notes": ["Two bands meet at the conduction bottom.", "HSE06 puts the conduction bottom near k = (0.43, 0.43, 0), so the electrons' masses may differ from these."]}, "run_times": {"this_property": ["r²SCAN single point with band energies, 4 runs (8 atoms, 96 k-points): from 4 s (bands at 19 k-points) to 16 s (bands at 278 k-points) on 4 vCPUs (AMD EPYC), summing to 41 s.", "r²SCAN single point with band energies, 2 runs (8 atoms, 96 k-points, bands at 320 k-points): 8 to 9 s each on 16 vCPUs (AMD EPYC).", "BoltzTraP2, band interpolation and Boltzmann transport (8 atoms, 8 bands, 566 irreducible k-points): 37 s on 4 vCPUs (AMD EPYC).", "Together these used 9.7 vCPU-minutes."]}}